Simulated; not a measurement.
{"formula": "SrCaGa4O8", "space_group": "Imm2", "property": "Seebeck coefficient against doping and temperature", "of": {"carriers": "holes"}, "method": {"name": "Boltzmann equation at a constant relaxation time, on HSE06's bands with spin–orbit coupling, as our own script fitted them to its levels and r²SCAN's", "program": "The DFT code and BoltzTraP2 26.3.1", "known_error": "In our only tests with gaps over 1 eV in r²SCAN, on three oxides and TiCoSb, whose gaps reach 2.2 eV, it fell short of all 14 measured coefficients, typically by a third."}, "notes": ["BoltzTraP2 interpolated the bands from 115 k-points that symmetry leaves distinct, and misses further points near the edges by about 1 meV.", "Each mass is that of one parabolic band with as many holes and the same conductivity or Seebeck coefficient.", "The values without an axis are for grains of all orientations side by side.", "While one sign of carrier conducts, the coefficient depends on how the relaxation time changes with energy, and not on its length. The second set of values has scattering in proportion to the density of states, which in doped crystals missed measurements by more, nearly always falling short, and sometimes had the wrong sign.", "Doping only moves the Fermi level in the static crystal's bands, which is crude at 10²¹ per cm³. Phonon drag and polarons are left out, and whether the crystal can be so doped or so heated isn't calculated.", "The remaining notes are on the crystal's structure and ground state.", "The gap in r²SCAN is typically 20 to 30% too narrow, by our tests."], "caution": "Some of these results are doubtful; see the notes after them.", "structure": {"cell": {"a": 8.07, "b": 9.107, "c": 5.145}, "sites": [["Sr", "2a", 0, 0, 0], ["Ca", "2b", 0, 0.5, 0.4374], ["Ga", "8e", 0.2124, 0.333, 0.9683], ["O", "4c", 0.1871, 0, 0.5943], ["O", "4d", 0, 0.3252, 0.0955], ["O", "8e", 0.2104, 0.3398, 0.6103]], "relaxed_in": "r²SCAN", "starting_structure": "a calculated one, made by putting other elements into a structure from the Materials Project or the Crystallography Open Database and relaxing it with the learned potential PET-OMat"}, "values": {"net_doping_per_cm3": [1e+18, 1e+19, 1e+20, 1e+21], "seebeck_coefficient_microvolt_per_K": {"300 K": [693, 495, 299, 121], "600 K": [788, 590, 392, 200], "900 K": [844, 646, 448, 253]}, "seebeck_coefficient_with_scattering_by_density_of_states_microvolt_per_K": {"300 K": [635, 437, 240, 52], "600 K": [731, 533, 335, 142], "900 K": [794, 596, 398, 204]}, "seebeck_coefficient_by_axis_microvolt_per_K": {"a": {"300 K": [672, 474, 277, 92], "600 K": [760, 561, 363, 169], "900 K": [814, 616, 418, 223]}, "b": {"300 K": [724, 526, 330, 152], "600 K": [840, 642, 445, 255], "900 K": [903, 705, 507, 312]}, "c": {"300 K": [762, 564, 368, 179], "600 K": [824, 625, 427, 229], "900 K": [863, 665, 466, 268]}}, "conductivity_over_relaxation_time_1e18_per_ohm_m_s": {"300 K": [0.0071, 0.071, 0.69, 5.1], "600 K": [0.0033, 0.033, 0.32, 2.8], "900 K": [0.002, 0.02, 0.2, 1.9]}, "conductivity_over_relaxation_time_by_axis_1e18_per_ohm_m_s": {"a": {"300 K": [0.016, 0.16, 1.5, 9.6], "600 K": [0.0058, 0.058, 0.57, 4.6], "900 K": [0.0032, 0.032, 0.31, 2.8]}, "b": {"300 K": [0.0019, 0.019, 0.19, 1.6], "600 K": [0.0012, 0.012, 0.12, 1.1], "900 K": [0.001, 0.01, 0.1, 0.97]}, "c": {"300 K": [0.0039, 0.039, 0.39, 4.0], "600 K": [0.0027, 0.027, 0.27, 2.6], "900 K": [0.0019, 0.019, 0.19, 1.8]}}, "fermi_level_below_the_valence_band_top_eV": {"300 K": [-0.16, -0.1, -0.04, 0.04], "600 K": [-0.38, -0.26, -0.14, -0.02], "900 K": [-0.63, -0.45, -0.28, -0.09]}, "conductivity_mass_in_electron_masses": {"300 K": [3.9, 4.0, 4.1, 5.5], "600 K": [8.6, 8.7, 8.8, 10], "900 K": [14, 14, 14, 15]}, "seebeck_mass_in_electron_masses": {"300 K": [4.7, 4.7, 4.7, 4.6], "600 K": [4.9, 4.9, 4.9, 4.8], "900 K": [5.0, 5.0, 5.0, 5.0]}, "highest_power_factor_over_relaxation_time_1e10_W_per_m_K2_s": {"300 K": 8.6, "600 K": 11, "900 K": 12}, "doping_at_that_power_factor_per_cm3": {"300 K": 4e+20, "600 K": 1e+21, "900 K": 1e+21}, "seebeck_coefficient_at_that_power_factor_microvolt_per_K": {"300 K": 178, "600 K": 200, "900 K": 253}, "gap_of_these_bands_eV": 4.75}, "ground_state": {"method": "r²SCAN", "program": "dft", "energy_above_hull_meV_per_atom": 12, "magnetic_order": "none"}, "notes_on_the_results": {"notes": ["The bands are r²SCAN's, corrected by a fit to HSE06's own levels at 40 k-points. Near the edges the fit misses a point that is left out of it by about 3 meV, on average.", "The bands have a gap of 4.75 eV, against a gap of 3.67 eV in r²SCAN with spin–orbit coupling.", "Within 0.3 eV of their top, the valence bands have maxima at Γ (one valley), at Γ (one valley, 0.12 eV lower), at Γ (one valley, 0.15 eV lower), at the zone-boundary point k = (0, 0.5, 0.5) (one valley, 0.16 eV lower) and further off at other points. Here k is in the reciprocal axes of the conventional cell. Valleys with a barrier of under 15 meV between them count as one.", "The highest power factor is sought among the dopings of 10¹⁷ to 10²¹ per cm³ that give the coefficient the carriers' own sign, and leave the Fermi level within 0.5 eV of the gap. At 600 and 900 K it is still rising at one of those limits."]}, "run_times": {"this_property": ["r²SCAN+SOC single point with band energies, 4 runs (14 atoms, 45 k-points): from 10 s (bands at 10 k-points) to 60 s (bands at 69 k-points) on 16 vCPUs, summing to 2.1 min.", "Gaussian-process model of a hybrid's correction to the bands, 3 runs: 1 to 2 s each on 4 vCPUs (Intel Xeon), summing to 5 s.", "HSE06+SOC single point with band energies, 2 runs (14 atoms, 24 k-points, light settings): 2.5 min (bands at 18 k-points) and 4.8 min (bands at 12 k-points) on 16 vCPUs.", "BoltzTraP2, band interpolation and Boltzmann transport (14 atoms, 24 bands, 115 irreducible k-points): 9 s on 4 vCPUs (Intel Xeon).", "BoltzTraP2, band interpolation and search for valleys (14 atoms, 24 bands, 115 irreducible k-points): 4 s on 4 vCPUs (Intel Xeon).", "Together these used 2.5 vCPU-hours."]}}